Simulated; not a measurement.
{"formula": "Rb2CuTaS4", "space_group": "Fddd", "property": "refractive index and optical absorption", "method": {"name": "r²SCAN+rVV10 by independent particles, moved to HSE06's gap, without excitons, local fields, phonons or spin–orbit coupling", "program": "dft", "known_error": "In our tests on 54 crystals with direct gaps over 1.2 eV, it missed the refractive index measured below the gap by 3% on average, while Abbe numbers were about a quarter too high, and absorption near the edge was often only half the measured."}, "notes": ["The onsets share the error of HSE06's gap. In our tests on nine compounds of Cu with an early transition metal, HSE06 was usually too wide, by 0.3 eV on average, and in two such oxides of Ag it was within 0.25.", "Coordinates of k are in the reciprocal axes of the conventional cell.", "The remaining notes are on the crystal's structure and ground state.", "r²SCAN+rVV10 puts Cu's and Ag's filled d levels too high, so such a compound's gap is typically 0.6 to 1.1 eV too narrow, and can close."], "structure": {"origin_choice": 2, "cell": {"a": 5.555, "b": 13.391, "c": 23.633}, "sites": [["Rb", "16g", 0.125, 0.125, 0.4467], ["Cu", "8a", 0.125, 0.125, 0.125], ["Ta", "8b", 0.125, 0.125, 0.625], ["S", "32h", 0.1182, 0.2771, 0.9296]], "relaxed_in": "r²SCAN+rVV10", "starting_structure": "a measured one from the Crystallography Open Database"}, "values": {"refractive_index_at_long_wavelengths": 2.12, "electronic_permittivity": 4.47, "refractive_index_at_589_nm": 2.22, "refractive_index_at_589_nm_by_polarisation": {"along a": 2.36, "along b": 2.17, "along c": 2.13}, "birefringence_at_long_wavelengths": 0.189, "birefringence_at_589_nm": 0.229, "abbe_number": 14, "onset_of_direct_absorption_at_1_per_μm_eV": 3.62, "onset_above_band_gap_eV": 0.21, "onset_of_direct_absorption_at_10_per_μm_eV": 3.81, "direct_absorption_at_589_nm_per_μm": 0, "efficiency_of_an_ideal_solar_cell_0.5_μm_thick_by_direct_absorption_percent": 0.8}, "ground_state": {"method": "r²SCAN+rVV10", "program": "dft", "energy_above_hull_meV_per_atom": 0, "magnetic_order": "none"}, "notes_on_the_results": {"notes": ["Every transition is moved up by 0.84 eV, which makes the least direct gap 3.59 eV, as in HSE06. The band gap in HSE06 is 3.42 eV, and without phonons nothing is absorbed between the two.", "The transition across r²SCAN+rVV10's least direct gap, at a point near k = (0.48, 0, 0), is weak: its Kane energy 2|p|²/m is 0.08 eV, as a mean over polarisations (0.00 along a, 0.25 along b and 0.00 along c). The first transition at that point whose mean Kane energy is 1 eV or more lies 1.04 eV higher.", "Some polarisation reaches 1 per μm at 3.61 eV, and at 3.80 eV all of them do, a spread of 0.20 eV. By axis, it is first reached at 3.80 eV along a, 3.61 eV along b and 3.62 eV along c.", "Up to 11 eV, the mean ε₂, smoothed, has 6 peaks, of which the lowest in energy and the most prominent are 5.0 at 4.7 eV, 5.0 at 5.1 eV, 5.4 at 6.9 eV and 4.2 at 8.4 eV."]}, "run_times": {"this_property": ["HSE06 single point with band energies (16 atoms, 30 k-points, bands at 8 k-points): 44 s on 16 vCPUs (AMD EPYC).", "r²SCAN+rVV10 single point with independent-particle optics, 2 runs (16 atoms, 48 k-points): 57 s (1 k-point for the optics, 44 empty bands) and 9.5 min (89 empty bands) on 4 vCPUs (AMD EPYC).", "Together these used 54 vCPU-minutes."]}}